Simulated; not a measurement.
{"formula": "Ti2CoNi", "space_group": "P4/mmm", "property": "relaxed structure and formation energy", "method": {"name": "r²SCAN", "program": "dft", "known_error": "On magnetic metals in our tests, it missed measured formation enthalpies by 0.08 eV per atom and volumes by 2% on average. Its competing phases and elements may have used any of our builds. Put on one zero, their energies agreed within 0.13 meV per atom in nine of ten, but about one magnetic run in fifty ended in another state."}, "notes": ["A learned potential took the relaxation's first steps, and DFT finished it. No distortion of lower symmetry was looked for, except any that an order of spins or orbitals brings, so the crystal may be unstable against one.", "The hull is built from a list of measured and predicted phases of these elements, in the same method. Most of those were relaxed by a learned potential and then loosely by DFT, which in a few left the potential's cell as it was.", "In our tests the cohesive energies of 22 transition metals missed by 0.4 eV per atom on average, and a compound carries its elements' errors in proportion.", "The states at the Fermi level are averaged over about 0.1 eV.", "The formation energy is relative to ω-Ti (lower in r²SCAN than its usual form), ferromagnetic fcc Co (lower in r²SCAN than its usual form) and ferromagnetic fcc Ni.", "The relaxed crystal is itself among the listed phases, one from the Materials Project.", "r²SCAN puts the magnetic metals Cr, Fe and Co too low in energy beside many of their compounds, so one that has been made can seem unstable, most of all where that element is among its competing phases. In our tests, the formation energies of CoSb, Co₂P, Zr₂Co, HfCo₂, FeGe, FeSi and Cr₃Si lay about 0.1 to 0.2 eV per atom above measured ones, but those of Pt's alloys with Cr or Fe (CrPt₃, FePt, FePt₃ and Fe₃Pt) lay about as far below.", "r²SCAN can give a metal moments that are too large, or that the real one lacks, and can choose the wrong order."], "caution": "Some of these results are doubtful; see the notes after them.", "values": {"formation_energy_eV_per_atom": -0.365, "energy_above_hull_meV_per_atom": 39, "cohesive_energy_eV_per_atom": 5.05, "band_gap_eV": 0.0, "states_at_fermi_level_per_eV_per_atom": 0.87, "unenhanced_sommerfeld_coefficient_mJ_per_K2_per_mol_of_atoms": 2.06, "density_g_per_cm3": 6.63, "volume_Å3_per_atom": 13.36, "magnetic_order": "antiferromagnetic", "kind_of_order_is_decided_in_this_method": true, "net_moment_μB_per_formula_unit": 0.0, "dimensions_of_bonding": 3, "is_polar": false, "nearest_neighbours_Å": {"Ti–Co": 2.58, "Ti–Ni": 2.59}, "neighbours": {"Ti": "4 Co at 2.58 Å, 4 Ni at 2.59 Å and 6 Ti (5 at 2.98 and 1 at 3.01 Å)", "Co": "8 Ti at 2.58 Å, 4 Co at 2.98 Å and 2 Ni at 3.00 Å", "Ni": "8 Ti at 2.59 Å, 4 Ni at 2.98 Å and 2 Co at 3.00 Å"}, "lowest_mixture_of_other_formulas": [{"formula": "TiCo", "space_group": "Pm-3m", "share_of_atoms": 0.5, "formation_energy_eV_per_atom": -0.408, "structure_is_from": "the Materials Project"}, {"formula": "TiNi", "space_group": "Cmcm", "share_of_atoms": 0.5, "formation_energy_eV_per_atom": -0.4, "structure_is_from": "the Materials Project"}], "energy_above_that_mixture_meV_per_atom": 39}, "structure": {"cell": {"a": 2.985, "c": 5.997}, "sites": [["Ti", "2g", 0, 0, 0.2487], ["Co", "1c", 0.5, 0.5, 0], ["Ni", "1d", 0.5, 0.5, 0.5]], "relaxed_in": "r²SCAN", "before_relaxation": {"source": "a calculated one from the Materials Project", "space_group": "P4/mmm", "cell": {"a": 2.989, "c": 5.981}, "sites": [["Ti", "2g", 0, 0, 0.2482], ["Co", "1c", 0.5, 0.5, 0], ["Ni", "1d", 0.5, 0.5, 0.5]]}}, "notes_on_the_results": {"notes": ["Another structure of this formula, one built by analogy with a form of Ti₂MnCo, in space group Fm-3m, lies 10 meV per atom above the crystal.", "Against the structure on which the magnetic orders were first compared, the lowest one's relaxation strains the crystal by up to 1.8%."]}, "run_times": {"relaxation_and_ground_state": ["The learned potential PET-OMat, first guess at the structure, which DFT may not use (4 atoms): 12 s on 4 vCPUs (AMD EPYC).", "r²SCAN single point, 12 runs: from 4 s (4 atoms, 810 k-points, light settings) to 29 s (16 atoms, 196 k-points, spin-polarised, light settings) on 4 vCPUs, summing to 2.2 min.", "r²SCAN single point, 2 runs (spin-polarised): 8 s (8 atoms, 864 k-points) and 27 s (16 atoms, 256 k-points, light settings) on 16 vCPUs.", "r²SCAN relaxation, 2 runs (spin-polarised): 9 s (4 atoms, 648 k-points, 6 steps) and 14 s (8 atoms, 392 k-points, 5 steps) on 4 vCPUs (AMD EPYC 9R45).", "r²SCAN relaxation (4 atoms, 3,872 k-points, spin-polarised, 5 steps): 19 s on 16 vCPUs (Intel Xeon).", "r²SCAN relaxation (8 atoms, 864 k-points, spin-polarised, 4 steps): 4 s on one H100 GPU.", "r²SCAN single point with band energies (8 atoms, 864 k-points, bands at 207 k-points, spin-polarised): 25 s on 4 vCPUs (AMD EPYC 9R45).", "Together these used 27 vCPU-minutes and 4 s of an H100."]}}